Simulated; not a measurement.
{"formula": "MgHg3S4", "space_group": "P-43m", "property": "point defect", "of": {"defect": "interstitial Hg"}, "method": {"name": "r²SCAN+rVV10 supercell at one k-point, searched from several starting structures in PBEsol, corrected for its size, and set against HSE06's band edges", "program": "VASP 6.6.1, with our DFT code for the band edges and the permittivity, and pydefect 0.10.1 for the correction"}, "notes": ["Charges from +2 to 0 were calculated, in a supercell of 48 atoms whose images lie 10.1 Å apart. There, at one mean-value k-point, away from Γ, VASP relaxed 17 defect structures with PBEsol, and then, with r²SCAN+rVV10, the best at each charge that the defect held. A relaxation stops, often at its first step in the second functional, once it is predicted to gain under 4 meV more in the first or 8 meV in the second, and that gain is counted. One that runs out of steps may have up to 50 meV left. The size correction (after Kumagai and Oba) uses a static permittivity of 16.6.", "Only its likeliest places were calculated, so a lower one may have been missed. Only the nearest neighbours are listed, so longer bonds may be left out.", "The remaining notes are on the crystal's structure and ground state.", "Without spin–orbit coupling, a narrow gap in r²SCAN+rVV10 of a compound of Sb, Te, Hg or Tl can be too wide as well as too narrow."], "caution": "Some of these results are doubtful; see the notes after them.", "structure": {"cell": {"a": 5.83}, "sites": [["Mg", "1a", 0, 0, 0], ["Hg", "3c", 0, 0.5, 0.5], ["S", "4e", 0.2422, 0.2422, 0.2422]], "relaxed_in": "r²SCAN+rVV10", "starting_structure": "a calculated one from the Alexandria database"}, "values": {"host_band_gap_eV": 1.37, "stable_charges": [2, 1, 0], "further_charges_may_be_stable": true, "transition_levels": [{"charges": "+2/+1", "above_valence_band_eV": 1.34, "below_conduction_band_eV": 0.02, "kind": "shallow donor"}, {"charges": "+1/0", "above_valence_band_eV": 1.36, "below_conduction_band_eV": 0.01, "kind": "shallow donor"}], "formation_energy_with_fermi_level_at_valence_band_top_eV": {"+2": -1.03, "+1": 0.31, "0": 1.67}, "formation_energy_with_fermi_level_in_mid_gap_eV": 0.34, "growth_for_these_energies": {"favours_the_defect": "most", "chemical_potentials_from_elements_at_0_K_eV": {"Hg": 0.0}, "in_equilibrium_with": ["the phases into which the crystal would decompose, in its place", "elemental Hg"]}, "opposite_growth": {"chemical_potentials_from_elements_at_0_K_eV": {"Hg": -0.47}, "in_equilibrium_with": ["the phases into which the crystal would decompose, in its place", "solid HgS from the Materials Project", "solid MgS from the Materials Project", "solid MgS₂ (structure by analogy)"], "adds_to_formation_energy_eV": 0.47}}, "ground_state": {"method": "r²SCAN+rVV10", "program": "our DFT code", "energy_above_hull_meV_per_atom": 54, "magnetic_order": "none"}, "notes_on_the_results": {"notes": ["Aligned by the mean electrostatic potential, HSE06's valence-band top lies 0.35 eV below r²SCAN+rVV10's, and its conduction-band bottom 0.26 eV above r²SCAN+rVV10's, whose gap is 0.76 eV with the supercell's settings. These values leave out spin–orbit coupling, which narrows the ground state's gap by 0.03 eV. Unless it is said below, a deep level stays put while those edges move, so its depth changes by that edge's shift.", "The level (+2/+1) is shallow: no deeper state of its electron was found by a search that began in PBEsol, and a hydrogen-like model with a calculated band mass of 0.12 free-electron masses binds it by roughly 0.024 eV. The level (+1/0) is shallow: no deeper state of its electron was found by a search that began in PBEsol, and a hydrogen-like model with a calculated band mass of 0.12 free-electron masses binds it by under 0.01 eV.", "At a charge of +2, it has 4 S at 2.50 to 2.71 Å, and one Mg atom has moved 2.8 Å away from it.", "These energies put the crystal 54 meV per atom above its competing phases of other formulas, so it is taken as level with them, which narrows the chemical potentials' range or fixes them.", "No run was made at a negative charge, since the search stops where PBEsol shows no level of the defect's own for more electrons, so such a state isn't ruled out. At charges of +2 and 0, six of the structures began with this Hg exchanged with a nearby Mg, or in a further void, between cations. Low-lying results were relaxed at neighbouring charges too. The promising ones were relaxed with r²SCAN+rVV10 too, and were to count only where they lay over 0.05 eV below the best other structure. In VASP's runs with r²SCAN+rVV10, those led to a lower structure than the rest of the search did, by 0.50 eV at +2. At +2 this Hg has taken the place of one Mg, and lies 0.30 Å from that site. So the defect is there really Hg on Mg's site, with an interstitial Mg 3.14 Å away. At +2 that Mg has 4 S at 2.44 Å. No barrier between the forms was calculated, so a higher one may persist, with other levels. With a shallow or a trapped carrier, the defect keeps the form that it has at the charge which binds that carrier. The distortions that might trap a carrier at +2 were sought only on the Hg and the atoms nearest it, which needn't include the displaced Mg. Once this Hg has the site of one Mg, and that atom lies about 4.5 Å away or more, the two are taken as separate defects, and aren't counted here. Those may together cost less.", "With the Fermi level less than 0.52 eV above the valence-band top its energy is below zero, so it would form until it had pushed the Fermi level back. No growth is in equilibrium with so unstable a crystal. Its own atoms' chemical potentials are on average 0.05 eV higher than those that are used, and one element's may be many times that, which would shift the formation energies, but not the levels."], "on_the_method": {"known_error": "This sort of defect wasn't checked systematically, but donors' levels deeper than 0.1 eV were 0.4 eV from measured ones on average, and anion vacancies' 0.6 eV; formation energies were 0.5 eV off for Schottky and Frenkel pairs, nearly all in halides, and a like calculation of neutral oxygen vacancies was 0.8 eV off."}}, "run_times": {"this_property": ["Our DFT code, r²SCAN single point, 2 runs (8 atoms): 7 s (54 k-points) and 13 s (256 k-points) on 4 vCPUs (Intel Xeon).", "Our DFT code, r²SCAN single point with band energies, 2 runs (8 atoms, 108 k-points): 5 s (bands at 3 k-points) and 9 s (bands at 51 k-points) on 4 vCPUs.", "Our DFT code, HSE06 single point (8 atoms, 5×5×5 k-mesh): 22 s on 16 vCPUs (AMD EPYC).", "Our DFT code, r²SCAN single point with band energies (8 atoms, 5×5×5 k-mesh, bands at 4 k-points): 6 s on 4 vCPUs (AMD EPYC).", "Our DFT code, r²SCAN DFPT Γ-point phonons, permittivity and Born charges with their ground state (8 atoms, 108 k-points, 9×9×9 k-mesh for the density and further k-points of its own for the field's response): 50 s on 16 vCPUs (AMD EPYC).", "pydefect, finite-size charge corrections, 15 runs: 2 to 5 s each on 4 vCPUs, summing to 42 s.", "Its runs, timed or not, include those on the perfect crystal, and any on an element, but not those behind its hull of competing phases."]}}